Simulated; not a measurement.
{"formula": "Dy4B6O15", "space_group": "C2/c", "property": "band gap", "method": {"name": "HSE06, without phonons or spin–orbit coupling", "program": "our DFT code"}, "notes": ["Real 4f levels can lie within the gap, and absorb light below it.", "Coordinates of k are in the reciprocal axes of the conventional cell.", "The remaining notes are on the crystal's structure and ground state.", "The measured crystal that matches it was made under high pressure, and may be only metastable at normal pressure.", "Dy is calculated as trivalent, with its 4f electrons held in the core, so their moment and levels are left out. Its PAW file is pslibrary's, regenerated with an added f projector that was set by agreement with VASP."], "structure": {"cell": {"a": 11.663, "b": 4.363, "c": 18.766, "beta": 96.63}, "sites": [["Dy", "8f", 0.1335, 0.203, 0.0991], ["Dy", "8f", 0.137, 0.2127, 0.3039], ["B", "8f", 0.0676, 0.2712, 0.6945], ["B", "8f", 0.0968, 0.2948, 0.9126], ["B", "8f", 0.1693, 0.1906, 0.4745], ["O", "4e", 0, 0.8678, 0.25], ["O", "8f", 0.0139, 0.1757, 0.6213], ["O", "8f", 0.0647, 0.4025, 0.197], ["O", "8f", 0.0846, 0.3729, 0.4302], ["O", "8f", 0.1282, 0.121, 0.9788], ["O", "8f", 0.1809, 0.1319, 0.7037], ["O", "8f", 0.1797, 0.2623, 0.8611], ["O", "8f", 0.2095, 0.2957, 0.5496]], "relaxed_in": "r²SCAN", "starting_structure": "a measured one from the Crystallography Open Database"}, "values": {"band_gap_eV": 7.21, "gap_type": "indirect", "valence_top_at": "zone-boundary point k = (1, 0, 0)", "conduction_bottom_at": "Γ", "least_direct_gap_eV": 7.34, "least_direct_gap_at": "Γ"}, "ground_state": {"method": "r²SCAN", "program": "our DFT code", "energy_above_hull_meV_per_atom": 30, "band_gap_eV": 6.05, "magnetic_order_without_4f_moments": "none"}, "notes_on_the_results": {"on_the_method": {"known_error": "In our tests on 19 crystals other than halides to which it gave over 6 eV, HSE06 missed the measured gap, mostly an edge of absorption, by 0.65 eV on average, and was usually too narrow."}}, "run_times": {"this_property": ["Our DFT code, HSE06 single point with band energies (50 atoms, 15 k-points, bands at 6 k-points): 7.5 min on 16 vCPUs (AMD EPYC)."]}}